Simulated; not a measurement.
{"formula": "WNCl3", "space_group": "P-1", "property": "one free layer's structure and bands, and the energy to peel it off the crystal", "method": {"name": "r²SCAN+rVV10, with HSE06 for the gap that is marked so", "program": "dft", "known_error": "In our tests its exfoliation energies lay within the wide scatter of measurements for three crystals and 35% under the one measurement for a fourth, the gaps of 11 monolayers were on average a fifth narrower than tunnelling spectra give on a substrate (which itself narrows them), and the ionisation energies of three dichalcogenides were within 0.15 eV of the usual values on a substrate, so that with the narrow gaps their affinities came out 0.4 to 0.6 eV too large, while wide-gap BN's ionisation energy was 1.5 eV too small. Those tests were all without HSE06."}, "notes": ["Here k is in the reciprocal vectors of the layer's cell.", "The layer's other figures leave out spin–orbit coupling.", "The shortest contact between the crystal's layers is Cl–Cl.", "The layer was relaxed with about 14 Å of vacuum between its images, keeping its symmetry, and wasn't tested for distortions or unstable vibrations. Its cell is converged to about 0.3% by its stress, with any steps made between relaxations in fixed cells.", "The space group and the ground state are the bulk crystal's, as are the sizes of the errors in the later notes, though their warnings about the method hold for the layer too.", "The remaining notes are on the crystal's structure and ground state.", "The gap of a halide in r²SCAN+rVV10 is typically 25 to 35% too narrow, by our tests."], "caution": "Some of these results are doubtful; see the notes after them.", "values": {"exfoliation_energy_meV_per_Å2": 10.1, "exfoliation_energy_meV_per_atom": 37, "layer_band_gap_eV": 2.14, "layer_gap_is_direct": null, "layer_least_direct_gap_eV": 2.15, "layer_least_direct_gap_at": "Γ", "layer_band_gap_hse06_eV": 2.91, "layer_band_gap_with_spin_orbit_eV": 2.05, "layer_ionisation_energy_eV": 7.74, "layer_electron_affinity_eV": 5.6, "layer_magnetic_order": "none", "layer_thickness_between_outermost_nuclei_Å": 5.98, "layer_strain_when_freed_percent": {"least": -0.1, "greatest": 0.6}, "layer_spacing_in_the_crystal_Å": 6.74, "shortest_contact_between_layers_Å": 3.39}, "structure": {"free_layer": {"layer_group_in_its_standard_setting": "p-1", "cell": {"a": 8.163, "b": 9.099, "gamma": 97.65}, "columns": ["element", "x", "y", "height_Å"], "atoms": [["W", 0.6974, 0.4206, -0.859], ["W", 0.9467, 0.7759, -0.03], ["W", 0.0533, 0.2241, 0.03], ["W", 0.3026, 0.5794, 0.859], ["N", 0.8594, 0.3285, -0.418], ["N", 0.7999, 0.626, -0.325], ["N", 0.2001, 0.374, 0.325], ["N", 0.1406, 0.6715, 0.418], ["Cl", 0.7708, 0.4864, -2.991], ["Cl", 0.0792, 0.201, -2.237], ["Cl", 0.0581, 0.7992, -2.134], ["Cl", 0.5078, 0.2276, -1.539], ["Cl", 0.429, 0.5868, -1.3], ["Cl", 0.7965, 0.9751, -0.429], ["Cl", 0.2035, 0.0249, 0.429], ["Cl", 0.571, 0.4132, 1.3], ["Cl", 0.4922, 0.7724, 1.539], ["Cl", 0.9419, 0.2008, 2.134], ["Cl", 0.9208, 0.799, 2.237], ["Cl", 0.2292, 0.5135, 2.991]], "relaxed_in": "r²SCAN+rVV10"}, "bulk_crystal": {"cell": {"a": 7.808, "b": 8.139, "c": 9.092, "alpha": 98.05, "beta": 106.27, "gamma": 112.07}, "sites": [["W", "2i", 0.0138, 0.0582, 0.2282], ["W", "2i", 0.1284, 0.3552, 0.6205], ["N", "2i", 0.063, 0.2251, 0.3927], ["N", "2i", 0.0556, 0.1638, 0.6886], ["Cl", "2i", 0.07, 0.231, 0.0458], ["Cl", "2i", 0.193, 0.652, 0.4755], ["Cl", "2i", 0.2202, 0.5835, 0.8434], ["Cl", "2i", 0.3212, 0.0631, 0.2882], ["Cl", "2i", 0.3228, 0.048, 0.8846], ["Cl", "2i", 0.4483, 0.4087, 0.6608]], "relaxed_in": "r²SCAN+rVV10", "starting_structure": "a calculated one from the Materials Project"}}, "ground_state": {"method": "r²SCAN+rVV10", "program": "dft", "energy_above_hull_meV_per_atom": 3, "magnetic_order": "none"}, "notes_on_the_results": {"notes": ["The layer's gap comes out indirect, with its valence top at Γ and its conduction bottom at k = (0.5, −0.5), but by under 0.1 eV, too little for the method to settle.", "In HSE06, by the DFT code, at the same positions and without spin–orbit coupling, the layer's gap is 2.91 eV, direct or nearly so. The crystal's gap in HSE06 is 2.83 eV.", "In the DFT code's r²SCAN+rVV10, the layer's gap is 2.05 eV with spin–orbit coupling and 2.14 eV without."]}, "run_times": {"this_property": ["r²SCAN+rVV10 single point, 13 runs (20 atoms): from 6 s to 20 s (both of those: 36 k-points) on 16 vCPUs, summing to 2.5 min.", "r²SCAN+rVV10 relaxation in a fixed cell, 5 runs (20 atoms, 9 k-points, cell with vacuum): from 24 s (7 steps) to 33 s (8 steps) on 16 vCPUs, summing to 2.3 min.", "r²SCAN+rVV10 single point with band energies, 4 runs (20 atoms, 9 k-points, cell with vacuum): from 31 s to 71 s (both of those: bands at 55 k-points) on 16 vCPUs (Intel Xeon), summing to 3.0 min.", "HSE06 single point with band energies, 2 runs (20 atoms): 19 s (3×3×3 k-mesh, bands at 6 k-points) and 33 s (4 k-points, bands at 3 k-points, cell with vacuum) on 32 vCPUs.", "r²SCAN+rVV10+SOC single point with band energies (20 atoms, 9 k-points, bands at 13 k-points, cell with vacuum): 48 s on 16 vCPUs (Intel Xeon).", "Together these used 2.8 vCPU-hours."]}}